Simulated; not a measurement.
{"material": "amorphous Hf₁O₁.₂₂N₀.₅₂ on 4H-SiC", "family": "amorphous insulators on GaN and silicon carbide", "design": {"channel": "4H-SiC", "host": "Hf", "guest": "Hf", "share": 0.2, "nitrogen": 0.3}, "what": "one cell of amorphous Hf₁O₁.₂₂N₀.₅₂", "formula": "Hf38N20O46", "method": "Quenched from the melt with the learned potential PET-MAD, which also gave the vibrations, and relaxed with its cell in r²SCAN (our DFT code). The gap with vibrations is from one snapshot, so its difference from the gap at rest is noisy. A gap is at Γ. It passes over one filled level for every 20 anions, and up to as many empty ones that are spread over fewer than ten atoms. The optical permittivity is from r²SCAN in VASP.", "check_against_measurements": {"summary": "Barriers for holes were compared with 18 photoemission values from three groups, mostly of simple oxides on GaN. A change of insulator within one group's values was 0.63 eV off, against 1.03 eV for predicting no change, but among the metal oxides alone it was hardly better than predicting no change. Barriers for electrons failed the same check (1.6 eV off, no better than no change), and oxynitrides, the interface's own dipole and the other properties are unchecked.", "properties": {"barrier for holes": {"bar": "missed, with an error in a change of 0.63 eV, where 0.5 was allowed and predicting no change gives 1.03", "least_change_taken_as_resolved": "0.65 eV"}}, "failed": {"barrier for electrons": "an error in a change of 1.63 eV, against a bar of 0.50 and 1.60 for predicting no change"}}, "known_limit": "Against 12 measured cases on GaN and SiC, ten of this method's conduction edges were within about 0.8 eV, as often high as low. MgO's was about 3 eV too low, and that of an oxide of Al and Ti 1.5 eV too high. So a change in the barrier for electrons between insulators was no better than predicting none.", "caveats": ["By our own rule, a cell is partly crystallised if its cations' strongest Bragg peak is over half a perfect crystal's. Glassy ones have 0.15 to 0.4 of it, and some lie between.", "The hybrid's gaps of these glasses can miss those of real films by about 2 eV either way. Silica's is 9.9 eV against a measured 8.9 (Afanas'ev and Stesmans, 2000), and MgO's barriers on GaN are 2.3 eV for holes and 0.1 for electrons, against a measured 1.2 and 2.8 (Supardan and colleagues, 2019)."], "quench_ps": 13.8, "partly_crystallised": false, "density_g_cm3": 9.836, "optical_permittivity_zz": 5.28, "gap_ev": {"r2scan": 3.299, "hse06": 4.13, "dielectric_dependent_pbe0": 4.386, "dielectric_dependent_pbe0_with_vibrations": 4.232}, "cations": {"Hf": {"anions_around": 6.368, "median_bond_angstrom": 2.141}}, "largest_force_left_ev_angstrom": 0.032, "structure_from_learned_potential": {"lattice_angstrom": [[10.953, 0.0, 0.0], [0.0, 10.953, 0.0], [0.0, 0.0, 10.953]], "sites_fractional": [["Hf", 0.5443, 0.0393, 0.1111], ["O", 0.2936, 0.6489, 0.3855], ["O", 0.1912, 0.2725, 0.6574], ["Hf", 0.8426, 0.3986, 0.947], ["Hf", 0.6736, 0.9516, 0.4225], ["N", 0.1238, 0.3935, 0.3754], ["N", 0.7747, 0.8225, 0.8233], ["Hf", 0.7039, 0.4741, 0.3665], ["N", 0.3862, 0.4458, 0.262], ["O", 0.4601, 0.6888, 0.1505], ["O", 0.4136, 0.9244, 0.1626], ["O", 0.5225, 0.8444, 0.4499], ["O", 0.0124, 0.8338, 0.7774], ["N", 0.9465, 0.1545, 0.442], ["Hf", 0.0065, 0.218, 0.7773], ["Hf", 0.0999, 0.2446, 0.4852], ["Hf", 0.1031, 0.5409, 0.978], ["O", 0.2053, 0.8858, 0.4098], ["Hf", 0.7999, 0.9699, 0.1636], ["Hf", 0.3486, 0.8096, 0.0272], ["O", 0.0516, 0.3869, 0.8592], ["Hf", 0.37, 0.215, 0.6564], ["Hf", 0.6396, 0.6939, 0.1662], ["O", 0.2768, 0.6421, 0.0239], ["N", 0.4194, 0.1849, 0.1802], ["O", 0.3722, 0.0271, 0.6643], ["O", 0.7013, 0.0669, 0.0118], ["Hf", 0.3791, 0.4728, 0.4549], ["N", 0.389, 0.2875, 0.486], ["O", 0.2956, 0.8688, 0.8564], ["O", 0.647, 0.8723, 0.1268], ["O", 0.1614, 0.4905, 0.1598], ["Hf", 0.2383, 0.3196, 0.2412], ["Hf", 0.868, 0.7356, 0.9653], ["N", 0.2712, 0.5428, 0.5942], ["Hf", 0.7959, 0.2005, 0.3366], ["N", 0.5022, 0.7814, 0.6833], ["N", 0.4852, 0.5511, 0.8111], ["Hf", 0.0184, 0.9822, 0.4304], ["Hf", 0.1315, 0.4658, 0.6975], ["O", 0.4063, 0.3614, 0.0192], ["Hf", 0.6094, 0.6967, 0.5404], ["Hf", 0.5325, 0.37, 0.1581], ["Hf", 0.0317, 0.1032, 0.0608], ["Hf", 0.791, 0.0084, 0.8624], ["O", 0.0385, 0.6798, 0.3029], ["Hf", 0.88, 0.7533, 0.6738], ["N", 0.8737, 0.5482, 0.4302], ["N", 0.6476, 0.1145, 0.5009], ["Hf", 0.9914, 0.4837, 0.2768], ["Hf", 0.8575, 0.7318, 0.3744], ["Hf", 0.0434, 0.8136, 0.1681], ["Hf", 0.5088, 0.3803, 0.8643], ["N", 0.6522, 0.0634, 0.2679], ["O", 0.7465, 0.3485, 0.5253], ["O", 0.5487, 0.5273, 0.4859], ["O", 0.1936, 0.1609, 0.3371], ["N", 0.2378, 0.7947, 0.6281], ["N", 0.1925, 0.5825, 0.8223], ["O", 0.1113, 0.0385, 0.5938], ["O", 0.6494, 0.5084, 0.1898], ["O", 0.0695, 0.9838, 0.2428], ["N", 0.7336, 0.6188, 0.6721], ["O", 0.0487, 0.713, 0.0188], ["N", 0.6222, 0.3076, 0.3109], ["O", 0.943, 0.4698, 0.0885], ["O", 0.8503, 0.3674, 0.2858], ["Hf", 0.5047, 0.1798, 0.3729], ["N", 0.6789, 0.6858, 0.3519], ["O", 0.3886, 0.031, 0.3985], ["Hf", 0.3173, 0.1868, 0.9989], ["O", 0.9911, 0.3459, 0.6198], ["O", 0.6311, 0.0421, 0.7655], ["O", 0.9889, 0.8043, 0.5135], ["O", 0.2163, 0.0344, 0.071], ["O", 0.545, 0.2769, 0.7109], ["O", 0.4449, 0.0611, 0.9458], ["O", 0.655, 0.3668, 0.9854], ["O", 0.117, 0.0927, 0.8586], ["O", 0.9115, 0.5766, 0.8811], ["O", 0.2258, 0.8041, 0.1803], ["O", 0.7039, 0.6467, 0.9906], ["Hf", 0.4841, 0.9393, 0.7989], ["Hf", 0.1523, 0.934, 0.7443], ["O", 0.8881, 0.1383, 0.1825], ["N", 0.8606, 0.115, 0.7279], ["O", 0.3483, 0.2689, 0.8311], ["N", 0.9319, 0.9383, 0.0252], ["Hf", 0.7104, 0.2039, 0.6542], ["O", 0.0096, 0.5967, 0.631], ["Hf", 0.304, 0.608, 0.2063], ["Hf", 0.363, 0.898, 0.5232], ["Hf", 0.3343, 0.6543, 0.736], ["Hf", 0.1522, 0.6944, 0.5008], ["N", 0.8513, 0.9266, 0.3445], ["O", 0.5137, 0.8117, 0.9303], ["O", 0.8513, 0.7494, 0.168], ["O", 0.1608, 0.2567, 0.0844], ["Hf", 0.6184, 0.6835, 0.8241], ["O", 0.9216, 0.2201, 0.9512], ["O", 0.7975, 0.363, 0.7676], ["Hf", 0.2659, 0.9957, 0.2557], ["Hf", 0.8492, 0.4728, 0.6145], ["O", 0.7587, 0.8204, 0.5427]]}, "structure_after_r2scan": {"lattice_angstrom": [[10.837, 0.109, 0.079], [0.109, 10.943, 0.031], [0.079, 0.031, 11.104]], "sites_fractional": [["Hf", 0.5407, 0.0391, 0.1098], ["O", 0.2876, 0.6416, 0.3828], ["O", 0.1933, 0.2726, 0.6592], ["Hf", 0.8454, 0.4047, 0.9477], ["Hf", 0.6661, 0.9506, 0.4236], ["N", 0.1275, 0.3923, 0.3765], ["N", 0.7767, 0.8206, 0.8258], ["Hf", 0.7012, 0.4727, 0.3683], ["N", 0.3884, 0.4435, 0.2619], ["O", 0.4597, 0.6862, 0.1483], ["O", 0.4115, 0.922, 0.1567], ["O", 0.5147, 0.8443, 0.4625], ["O", 0.012, 0.843, 0.7671], ["N", 0.9496, 0.155, 0.4445], ["Hf", 0.0027, 0.2244, 0.7782], ["Hf", 0.1068, 0.2413, 0.4867], ["Hf", 0.1068, 0.5398, 0.9771], ["O", 0.2051, 0.886, 0.4036], ["Hf", 0.7975, 0.9673, 0.1648], ["Hf", 0.3486, 0.8066, 0.0241], ["O", 0.055, 0.389, 0.8611], ["Hf", 0.3747, 0.2176, 0.6606], ["Hf", 0.6388, 0.6943, 0.1692], ["O", 0.2791, 0.6381, 0.0221], ["N", 0.4135, 0.1842, 0.1789], ["O", 0.3735, 0.0304, 0.6678], ["O", 0.6997, 0.0663, 0.0126], ["Hf", 0.3765, 0.4719, 0.4537], ["N", 0.3871, 0.2862, 0.4895], ["O", 0.2944, 0.8603, 0.8521], ["O", 0.6461, 0.8716, 0.1249], ["O", 0.1623, 0.4888, 0.1604], ["Hf", 0.2404, 0.3179, 0.2372], ["Hf", 0.8665, 0.7349, 0.9685], ["N", 0.2727, 0.5461, 0.5966], ["Hf", 0.7994, 0.1965, 0.3365], ["N", 0.509, 0.7795, 0.6929], ["N", 0.4841, 0.552, 0.8153], ["Hf", 0.0185, 0.9819, 0.4268], ["Hf", 0.1332, 0.4668, 0.6981], ["O", 0.4064, 0.3601, 0.0216], ["Hf", 0.6081, 0.6955, 0.5458], ["Hf", 0.5376, 0.3708, 0.1569], ["Hf", 0.0286, 0.1039, 0.0587], ["Hf", 0.7946, 0.007, 0.8646], ["O", 0.0356, 0.6789, 0.3004], ["Hf", 0.8798, 0.7535, 0.6731], ["N", 0.8709, 0.5479, 0.4306], ["N", 0.6434, 0.114, 0.5024], ["Hf", 0.9925, 0.4823, 0.2783], ["Hf", 0.8561, 0.7328, 0.3753], ["Hf", 0.0448, 0.8114, 0.1659], ["Hf", 0.5076, 0.381, 0.8668], ["N", 0.6463, 0.0599, 0.2684], ["O", 0.7437, 0.3481, 0.5277], ["O", 0.546, 0.5285, 0.4862], ["O", 0.1929, 0.1591, 0.333], ["N", 0.2404, 0.7964, 0.624], ["N", 0.1913, 0.5833, 0.8207], ["O", 0.1282, 0.037, 0.5828], ["O", 0.6506, 0.5083, 0.1935], ["O", 0.0667, 0.9815, 0.2396], ["N", 0.7342, 0.6181, 0.6748], ["O", 0.0492, 0.7116, 0.0198], ["N", 0.624, 0.3054, 0.3087], ["O", 0.9414, 0.4705, 0.0904], ["O", 0.8546, 0.3645, 0.2923], ["Hf", 0.5026, 0.1816, 0.3726], ["N", 0.6758, 0.6891, 0.3529], ["O", 0.3905, 0.0309, 0.3885], ["Hf", 0.3136, 0.1884, 0.9951], ["O", 0.9937, 0.346, 0.6191], ["O", 0.6334, 0.0428, 0.7669], ["O", 0.9882, 0.8047, 0.5122], ["O", 0.2136, 0.0325, 0.0674], ["O", 0.5484, 0.279, 0.7143], ["O", 0.4411, 0.0602, 0.9448], ["O", 0.6554, 0.3728, 0.9849], ["O", 0.119, 0.0959, 0.8538], ["O", 0.9156, 0.579, 0.8832], ["O", 0.2267, 0.7998, 0.1785], ["O", 0.7054, 0.6453, 0.9948], ["Hf", 0.4871, 0.9384, 0.7986], ["Hf", 0.1541, 0.9394, 0.7419], ["O", 0.8858, 0.1369, 0.1818], ["N", 0.8648, 0.1124, 0.7284], ["O", 0.3461, 0.2756, 0.8321], ["N", 0.9314, 0.9391, 0.0225], ["Hf", 0.7117, 0.1998, 0.652], ["O", 0.0082, 0.5969, 0.6305], ["Hf", 0.3031, 0.6061, 0.2047], ["Hf", 0.352, 0.9118, 0.521], ["Hf", 0.3337, 0.659, 0.7374], ["Hf", 0.1539, 0.6945, 0.5036], ["N", 0.8479, 0.9312, 0.3479], ["O", 0.5155, 0.8134, 0.9324], ["O", 0.8503, 0.7565, 0.1712], ["O", 0.1575, 0.2558, 0.0854], ["Hf", 0.619, 0.6802, 0.8272], ["O", 0.9207, 0.2227, 0.952], ["O", 0.8082, 0.362, 0.7696], ["Hf", 0.2647, 0.9957, 0.2505], ["Hf", 0.8483, 0.4705, 0.6116], ["O", 0.7559, 0.8176, 0.5422]]}, "run_times": ["r²SCAN and HSE06 on the channel's crystal in our DFT code (8 atoms): 8 s on 16 vCPUs (Intel Xeon).", "melt, quench and vibrations of the glass with PET-MAD, 6 runs (104 atoms): 945 to 2,884 s each on 4 vCPUs (AMD EPYC, Intel Xeon).", "r²SCAN relaxation of the glass in our DFT code, 6 runs (104 atoms): 218 to 362 s each on 16 vCPUs (AMD EPYC, Intel Xeon).", "levels of the glass in our DFT code, once with HSE06 and twice with dielectric-dependent PBE0, 6 runs (104 atoms): 527 to 971 s each on 16 vCPUs (AMD EPYC, Intel Xeon).", "melt and quench of the insulator on the channel with PET-MAD, 10 runs (277 atoms): 657 to 1,620 s each on 16 vCPUs (AMD EPYC, Intel Xeon).", "r²SCAN relaxation of the stack in our DFT code, 10 runs (373 atoms): 252 to 827 s each on 16 vCPUs (AMD EPYC, Intel Xeon)."]}